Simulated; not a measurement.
{"formula": "Ag3AsS3", "space_group": "R3c", "property": "infrared spectrum", "method": {"name": "r²SCAN, from the harmonic vibrations at Γ and the Born charges", "program": "dft", "known_error": "In our tests of r²SCAN on 200 measured infrared and Raman lines of 41 crystals, half of the frequencies were within 1.6% and nine in ten within 7%, soft ones worst, but no intensity was compared with a measurement."}, "notes": ["By symmetry, the optical modes are 6A1 + 13E, seen in both Raman and infrared spectra; and 7A2, seen in neither.", "Only a few kinds of bond are examined in naming a mode's motion, so it may also stretch others.", "The lines are at their harmonic, transverse frequencies. Stability away from Γ wasn't calculated. Intensities are areas, averaged over directions and for a mole of the formula as it's written. A relative one has the largest as 100, and is null where symmetry forbids the line. Brackets give the direction of the field that is absorbed. Only the main shares of the kinetic energy are given.", "The remaining notes are on the crystal's structure and ground state.", "r²SCAN puts Cu's and Ag's filled d levels too high, so such a compound's gap is typically 0.6 to 1.1 eV too narrow, and can close."], "caution": "Some of these results are doubtful; see the notes after them.", "structure": {"cell": {"a": 10.733, "c": 9.138}, "sites": [["Ag", "18b", 0.0374, 0.4135, 0], ["As", "6a", 0, 0, 0.1167], ["S", "18b", 0.2155, 0.0996, 0.9971]], "relaxed_in": "r²SCAN", "starting_structure": "a measured one from the Crystallography Open Database"}, "values": {"infrared_active_lines": 19, "strongest_line_cm-1": 322, "its_intensity_km_per_mol": 448, "total_intensity_km_per_mol": 1081, "highest_polar_longitudinal_frequency_cm-1": 361, "lines": [{"frequency_cm-1": 9, "symmetry": "E (⊥ c)", "relative_intensity": 3, "raman_active": true, "kinetic_energy": "Ag 89%"}, {"frequency_cm-1": 17, "symmetry": "A2", "relative_intensity": null, "raman_active": false, "kinetic_energy": "Ag 98%"}, {"frequency_cm-1": 31, "symmetry": "A1 (∥ c)", "relative_intensity": 1, "raman_active": true, "kinetic_energy": "Ag 97%"}, {"frequency_cm-1": 32, "symmetry": "E (⊥ c)", "relative_intensity": 0, "raman_active": true, "kinetic_energy": "Ag 99%"}, {"frequency_cm-1": 39, "symmetry": "E (⊥ c)", "relative_intensity": 2, "raman_active": true, "kinetic_energy": "Ag 93%"}, {"frequency_cm-1": 41, "symmetry": "A2", "relative_intensity": null, "raman_active": false, "kinetic_energy": "Ag 95%"}, {"frequency_cm-1": 43, "symmetry": "A1 (∥ c)", "relative_intensity": 2, "raman_active": true, "kinetic_energy": "Ag 82%"}, {"frequency_cm-1": 44, "symmetry": "E (⊥ c)", "relative_intensity": 4, "raman_active": true, "kinetic_energy": "Ag 83%"}, {"frequency_cm-1": 57, "symmetry": "A2", "relative_intensity": null, "raman_active": false, "kinetic_energy": "Ag 57%, S 21%, As 21%"}, {"frequency_cm-1": 64, "symmetry": "E (⊥ c)", "relative_intensity": 0, "raman_active": true, "kinetic_energy": "Ag 64%, S 19%, As 17%"}, {"frequency_cm-1": 103, "symmetry": "E (⊥ c)", "relative_intensity": 4, "raman_active": true, "kinetic_energy": "As 39%, S 32%, Ag 30%"}, {"frequency_cm-1": 122, "symmetry": "E (⊥ c)", "relative_intensity": 2, "raman_active": true, "kinetic_energy": "As 56%, S 29%, Ag 15%"}, {"frequency_cm-1": 145, "symmetry": "A1 (∥ c)", "relative_intensity": 0, "raman_active": true, "kinetic_energy": "As 47%, Ag 34%, S 19%"}, {"frequency_cm-1": 152, "symmetry": "A2", "relative_intensity": null, "raman_active": false, "kinetic_energy": "As 54%, Ag 30%, S 16%"}, {"frequency_cm-1": 191, "symmetry": "A1 (∥ c)", "relative_intensity": 0, "raman_active": true, "kinetic_energy": "S 90%", "motion": "stretches Ag–S"}, {"frequency_cm-1": 231, "symmetry": "E (⊥ c)", "relative_intensity": 4, "raman_active": true, "kinetic_energy": "S 86%", "motion": "stretches Ag–S"}, {"frequency_cm-1": 231, "symmetry": "A2", "relative_intensity": null, "raman_active": false, "kinetic_energy": "S 95%", "motion": "stretches Ag–S"}, {"frequency_cm-1": 232, "symmetry": "E (⊥ c)", "relative_intensity": 7, "raman_active": true, "kinetic_energy": "S 86%", "motion": "stretches Ag–S"}, {"frequency_cm-1": 261, "symmetry": "E (⊥ c)", "relative_intensity": 66, "raman_active": true, "kinetic_energy": "S 70%, As 16%", "motion": "stretches Ag–S"}, {"frequency_cm-1": 274, "symmetry": "E (⊥ c)", "relative_intensity": 0, "raman_active": true, "kinetic_energy": "S 82%, Ag 17%", "motion": "stretches Ag–S"}, {"frequency_cm-1": 278, "symmetry": "A1 (∥ c)", "relative_intensity": 14, "raman_active": true, "kinetic_energy": "S 78%, Ag 17%", "motion": "stretches Ag–S"}, {"frequency_cm-1": 278, "symmetry": "A2", "relative_intensity": null, "raman_active": false, "kinetic_energy": "S 83%, Ag 16%", "motion": "stretches Ag–S"}, {"frequency_cm-1": 322, "symmetry": "E (⊥ c)", "relative_intensity": 100, "raman_active": true, "kinetic_energy": "S 75%, As 23%", "motion": "stretches As–S"}, {"frequency_cm-1": 333, "symmetry": "E (⊥ c)", "relative_intensity": 15, "raman_active": true, "kinetic_energy": "S 78%, As 19%", "motion": "stretches As–S and Ag–S"}, {"frequency_cm-1": 356, "symmetry": "A1 (∥ c)", "relative_intensity": 15, "raman_active": true, "kinetic_energy": "S 81%, As 18%", "motion": "stretches As–S"}, {"frequency_cm-1": 363, "symmetry": "A2", "relative_intensity": null, "raman_active": false, "kinetic_energy": "S 79%, As 20%", "motion": "stretches As–S"}]}, "measured": ["The measured highest infrared-active phonon that isn't an LO mode is 364 cm⁻¹, at liquid-nitrogen temperature, by infrared spectroscopy, on a powder in a CsI pellet (Soptrajanov et al., Neues Jahrbuch für Mineralogie, Abhandlungen, 1993).", "A measured frequency includes anharmonicity, which a harmonic one leaves out, and a mode that the measurement doesn't see can lie higher."], "ground_state": {"method": "r²SCAN", "program": "dft", "energy_above_hull_meV_per_atom": 0, "magnetic_order": "none"}, "notes_on_the_results": {"notes": ["The Born charges, as means over directions and each element's atoms, are 0.93 for Ag, 1.90 for As and −1.57 for S. A line's dipole needn't follow from the mean Born charges, since their principal values run from 0.67 to 1.17 for Ag, from 0.73 to 2.48 for As and from −2.62 to −0.89 for S.", "The polar mode at 9 cm⁻¹ is so soft that a small error in the forces would move it far.", "The lowest vibration at Γ, at 9 cm⁻¹, is too near zero to tell whether the crystal would distort.", "In this method a strain lowers the structure's energy, so it is mechanically unstable, and these values are for it undistorted."]}, "run_times": {"this_property": ["r²SCAN DFPT Γ-point phonons, permittivity and Born charges with their ground state (14 atoms, 54 k-points, further k-points of its own for the field's response): 77 s on 16 vCPUs (AMD EPYC).", "r²SCAN DFPT Γ-point phonons with their ground state (14 atoms, 176 k-points): 96 s on 16 vCPUs (AMD EPYC).", "Together these used 46 vCPU-minutes."]}}